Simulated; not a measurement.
{"formula": "Be2TeSe", "space_group": "P-4m2", "property": "surface energy and band edges", "of": {"face": "(1 0 1)", "terminations": ["half a plane of Be, with TeSe at 2.28 Å beneath it as cut", "half a plane of Be, with Be at 0.13 Å and TeSe at 0.85 Å beneath it as cut"]}, "method": {"name": "r²SCAN on a slab", "program": "dft"}, "notes": ["The cut leaves half of one plane on each side, and a face that ends in a whole plane can have very different values.", "The cut breaks 7.9 Be–Te (2.41 Å) and 3.9 Be–Se (2.28 Å) bonds per nm², for the two new faces together.", "The slab's two sides differ, so its energy and stress are their means, and any pair of numbers is in the order of the terminations.", "The slab is bare and stoichiometric. A learned potential (PET-OMat) chose its cut.", "The values leave out spin–orbit coupling.", "The remaining notes are on the crystal's structure and ground state.", "The gap in r²SCAN is typically 20 to 30% too narrow, by our tests.", "With spin–orbit coupling a gap in r²SCAN is usually too narrow, so it needn't be nearer the real one than the gap without."], "caution": "Some of these results are doubtful; see the notes after them.", "structure": {"cell": {"a": 3.834, "c": 5.407}, "sites": [["Be", "2g", 0, 0.5, 0.2705], ["Te", "1a", 0, 0, 0], ["Se", "1c", 0.5, 0.5, 0.5]], "relaxed_in": "r²SCAN", "starting_structure": "a calculated one from the Open Quantum Materials Database", "slab": {"atoms": 56, "thickness_A": 21.9, "surface_cell": {"a": 6.63, "b": 7.67, "gamma": 90.0}}}, "values": {"mean_surface_energy_J_per_m2": null, "ionisation_energy_eV": null, "electron_affinity_eV": null}, "ground_state": {"method": "r²SCAN", "program": "dft", "energy_above_hull_meV_per_atom": 42, "magnetic_order": "none"}, "notes_on_the_results": {"notes": ["As cut, the slab has an electric field inside, from a polar cut or from charge that passes between its sides, and it wasn't relaxed. Another termination of this face needn't have one. Such a field tilts a slab's levels, and makes its energy depend on its thickness. So its figures are unreliable, and none is given as a value."], "on_the_method": {"known_error": "None applies, since it gives no value."}}, "run_times": {"this_property": ["The learned potential PET-OMat, first guess at the structure, which DFT may not use (4 atoms): 10 s on 4 vCPUs (AMD EPYC).", "The learned potential PET-OMat, screening and relaxations of candidate slabs, 4 runs (at most 128 atoms): from 42 s (1 face) to 2.0 min (12 faces) on 16 vCPUs, summing to 4.3 min.", "r²SCAN relaxation in a fixed cell, 6 runs (cell with vacuum): from 14 s (24 atoms, 15 k-points, 4 steps) to 22 s (40 atoms, 9 k-points, 4 steps) on 16 vCPUs (Intel Xeon), summing to 1.8 min.", "r²SCAN single point, 12 runs: from 11 s (4 atoms, 168 k-points) to 76 s (24 atoms, 24 k-points, cell with vacuum) on 4 vCPUs (Intel Xeon), summing to 8.1 min.", "r²SCAN single point, 5 runs: from 9 s (32 atoms, 16 k-points, cell with vacuum) to 2.2 min (56 atoms, 72 k-points, cell with vacuum) on 16 vCPUs, summing to 4.0 min.", "r²SCAN single point with band energies, 3 runs (cell with vacuum): from 36 s (24 atoms, 24 k-points, bands at 33 k-points) to 96 s (40 atoms, 12 k-points, bands at 22 k-points) on 16 vCPUs (Intel Xeon), summing to 3.6 min.", "r²SCAN single point with band energies (4 atoms, 108 k-points, bands at 1 k-point): 6 s on 4 vCPUs (Intel Xeon).", "HSE06 single point with band energies (4 atoms, 108 k-points, bands at 1 k-point): 6 s on 16 vCPUs (AMD EPYC).", "HSE06 single point, 3 runs (cell with vacuum): from 23 s (16 atoms, 12 k-points) to 65 s (28 atoms, 6 k-points) on 16 vCPUs (Intel Xeon), summing to 2.5 min.", "Together these used 4.9 vCPU-hours.", "These runs were for 4 cuts of its faces together."]}}